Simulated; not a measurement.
{"formula": "TiB", "space_group": "Pnma", "property": "dilute substitutional solute", "of": {"solute": "Co"}, "method": {"name": "r²SCAN supercell, relaxed in a fixed cell and corrected for its strain", "program": "dft", "known_error": "In pure non-magnetic metals, plain r²SCAN missed 22 measured heats of solution by 0.13 eV on average and up to 0.5, 32 changes of volume by 0.6 Å³ and up to 3.8, with transition metals' the worst, and 18 bindings with a vacancy by 0.07 eV and up to 0.2, and all three heats at saturation were 0.3 to 0.7 eV too high; no compound was checked."}, "notes": ["One atom of Co took the place of one of B or Ti in a supercell of 96 atoms that repeats every 11.0 Å, and the atoms were relaxed in the fixed cell. Each of two unlike sites was calculated."], "values": {"replaces": "B", "heat_of_solution_from_its_element_eV": 1.04, "chemical_potential_of_the_replaced_atom_for_that_heat_from_its_element_eV": -1.79, "heat_of_solution_at_saturation_eV": 1.86, "change_of_volume_Å3_per_solute_atom": 7.1}, "structure": {"cell": {"a": 6.102, "b": 3.048, "c": 4.557}, "sites": [["Ti", "4c", 0.1776, 0.25, 0.1225], ["B", "4c", 0.0301, 0.25, 0.5995]], "relaxed_in": "r²SCAN", "starting_structure": "a measured one from the Crystallography Open Database"}, "ground_state": {"method": "r²SCAN", "program": "dft", "energy_above_hull_meV_per_atom": 0, "magnetic_order": "none"}, "notes_on_the_results": {"notes": ["Its heat of solution on B is 1.04 eV, counted from ferromagnetic fcc Co (space group Fm-3m, lower in r²SCAN than its usual form). That is for the growth of the host that favours the solute most, with a chemical potential, counted from the element at 0 K, of −1.79 eV for B, in equilibrium with elemental Ti. The heat would be 1.45 eV on Ti, in the growth that favours each. So those differences needn't be site preferences. The Co prefers the site of B to that of Ti by 0.60 eV where the host is grown poorest in B, and the site of B to that of Ti by 0.21 eV where it is poorest in Ti. At saturation the heat on B is 1.86 eV, with chemical potentials, counted from the elements at 0 K, of −0.62 eV for Co and −1.59 eV for B, in equilibrium with solid TiCo from the Materials Project. The higher the heat at saturation, the less dissolves. r²SCAN puts the magnetic metal Co too low in energy beside many of its compounds, so a heat that is counted from it may be some tenths of an eV too high, above all where the solute loses its moment.", "With the Co on B, relaxing moves the nearest atoms: 2 B by 0.11 Å outwards. The Co ends 0.27 Å off the site, and as nearest neighbours has 2 B at 2.08 Å and 5 Ti at 2.35 Å. By the cell's stress and the host's bulk modulus, each atom of Co would swell the crystal by 7.1 Å³, or 67% of a mean atom's volume. For the fixed cell's strain, 0.02 eV has been taken off its energy there. For a large misfit, larger cells changed the heats by up to 0.2 eV in our three tests, and may change them by more. The Co has next to no moment.", "On Ti the Co would change the volume by −5.4 Å³, has a moment of 1.24 μB, and has 7 B at 2.29 to 2.65 Å.", "No site between the atoms was calculated. Each cell was relaxed again after the Co had been pushed 0.3 Å off its place, so that no symmetry could hold it. That gained no more than 0.02 eV. A lower form may still have been missed. Zero-point motion and the entropy of vibrations are left out."]}, "run_times": {"this_property": ["Choice of a supercell: 2 s on 16 vCPUs (Intel Xeon).", "r²SCAN single point, 6 runs: from 7 s (8 atoms, 2,304 k-points) to 6.8 min (96 atoms, 192 k-points) on 16 vCPUs, summing to 14 min.", "r²SCAN single point (96 atoms, 192 k-points, spin-polarised): 8.5 min on 32 vCPUs (AMD EPYC).", "r²SCAN relaxation in a fixed cell, 9 runs (96 atoms, 3×3×3 k-mesh): from 80 s (4 steps) to 6.5 min (spin-polarised, 5 steps) on 16 vCPUs (AMD EPYC), summing to 33 min.", "Together these used 17 vCPU-hours.", "Its runs, timed or not, include those on the perfect crystal, but not any shared ones behind its elements' energies and its competing phases."]}}